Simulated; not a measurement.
{"formula": "RbYS2", "space_group": "R-3m", "property": "point defect", "of": {"defect": "S vacancy"}, "method": {"name": "DD-RSH-CAM supercell at one k-point, with the atoms held where r²SCAN+rVV10 left them after a search in PBEsol, and corrected for its size", "program": "VASP 6.6.1, with our DFT code for the band gap and the permittivities, and pydefect 0.10.1 for the correction", "known_error": "Seven anion vacancies' levels were 0.2 eV from measured ones on average."}, "notes": ["Charges from +2 to 0 were calculated, in a supercell of 48 atoms whose images lie 11.4 Å apart. There, at one mean-value k-point, away from Γ, VASP relaxed six defect structures with PBEsol, and then, with r²SCAN+rVV10, the best at each charge that the defect held. A relaxation stops, often at its first step in the second functional, once it is predicted to gain under 4 meV more in the first or 8 meV in the second, and that gain is counted. One that runs out of steps may have up to 50 meV left. The size correction (after Kumagai and Oba) uses a static permittivity of 7.2 to 12.4 by axis.", "The remaining notes are on the crystal's structure and ground state.", "The gap in r²SCAN+rVV10 is typically 20 to 30% too narrow, by our tests."], "caution": "Some of these results are doubtful; see the notes after them.", "values": {"host_band_gap_eV": 4.07, "stable_charges": [2, 1, 0], "further_charges_may_be_stable": true, "transition_levels": [{"charges": "+2/+1", "above_valence_band_eV": 2.39, "below_conduction_band_eV": 1.68}, {"charges": "+1/0", "above_valence_band_eV": 3.39, "below_conduction_band_eV": 0.68}]}, "structure": {"cell": {"a": 4.046, "c": 22.828}, "sites": [["Rb", "3a", 0, 0, 0], ["Y", "3b", 0, 0, 0.5], ["S", "6c", 0, 0, 0.2313]], "relaxed_in": "r²SCAN+rVV10", "starting_structure": "a measured one from the Crystallography Open Database"}, "ground_state": {"method": "r²SCAN+rVV10", "program": "our DFT code", "energy_above_hull_meV_per_atom": 0, "magnetic_order": "none"}, "notes_on_the_results": {"notes": ["VASP then ran DD-RSH-CAM on three of the defect's structures and on the perfect cell, with the atoms held. Those are the states that were stable in r²SCAN or might become so, and the hybrid hasn't tested any other charge. The valence-band top is the perfect cell's highest level, moved by r²SCAN's step from its k-point to the true top, and the gap of 4.1 eV is DD-RSH-CAM's by our DFT code. DD-RSH-CAM's share of exact exchange falls from 100% at short range to 22% at long range, which is the inverse of the crystal's electronic permittivity, and is half way between at 0.4 Å.", "As the Fermi level rises through the gap, the defect's charge goes from +2 to +1, then 0. (+2/+1) lies 2.39 eV above the valence-band top and 1.68 eV below the conduction-band bottom. (+1/0) lies 3.39 eV above the valence-band top and 0.68 eV below the conduction-band bottom. No negative state was found to be stable in the gap.", "Counting from the valence-band top, the study from r²SCAN+rVV10's energies, in HSE06's gap of 3.3 eV, has (+2/+1) at 1.75 eV; (+1/0) at 2.85 eV. That puts (+2/+1) 1.51 eV and (+1/0) 0.41 eV below HSE06's conduction-band bottom.", "At a charge of +2, its 3 nearest Y (at first 2.76 Å away) move about 0.3 Å outwards, and its 3 nearest Rb (at first 3.30 Å away) move about 0.1 Å outwards. At a charge of +1, with one unpaired electron and 63% of the atoms' spin on three Y, its 3 nearest Y (at first 2.76 Å away) move about 0.1 Å outwards, and its 3 nearest Rb (at first 3.30 Å away) move by under 0.05 Å on average. At a charge of 0, its 3 nearest Y (at first 2.76 Å away) move by under 0.05 Å on average, and its 3 nearest Rb (at first 3.30 Å away) move about 0.05 Å inwards.", "No run was made at a negative charge, since the search stops where PBEsol shows no level of the defect's own for more electrons, so such a state isn't ruled out."]}, "run_times": {"this_property": ["Our DFT code, r²SCAN DFPT permittivity and Born charges with their ground state (4 atoms, 100 k-points, further k-points of its own for the field's response): 15 s on 4 vCPUs (AMD EPYC).", "Our DFT code, RPA@r²SCAN dielectric matrix at one q-point with its ground state (4 atoms, 4 k-points, 968 empty bands, 150 eV screening cutoff): 8 s on 16 vCPUs (Intel Xeon).", "Our DFT code, DD-RSH-CAM single point (4 atoms, 100 k-points): 9 s on 16 vCPUs (AMD EPYC).", "Our DFT code, r²SCAN single point, 2 runs (4 atoms): 4 s (100 k-points) and 6 s (392 k-points) on 4 vCPUs (AMD EPYC).", "Our DFT code, r²SCAN single point with band energies, 2 runs (4 atoms, 100 k-points): 4 s (bands at 8 k-points) and 6 s (bands at 68 k-points) on 4 vCPUs (AMD EPYC).", "Our DFT code, HSE06 single point (4 atoms, 100 k-points): 10 s on 16 vCPUs (AMD EPYC).", "Our DFT code, r²SCAN single point with band energies (4 atoms, 196 k-points, bands at 4 k-points): 5 s on 4 vCPUs (AMD EPYC).", "Our DFT code, r²SCAN DFPT Γ-point phonons, permittivity and Born charges with their ground state (4 atoms, 100 k-points, further k-points of its own for the field's response): 23 s on 4 vCPUs (AMD EPYC).", "pydefect, finite-size charge corrections, 8 runs: 2 to 4 s each on 4 vCPUs (AMD EPYC), summing to 23 s.", "Its runs, timed or not, include those on the perfect crystal, and the semilocal search for the defect's structures."]}}